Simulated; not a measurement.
{"formula": "PbUO4", "space_group": "Pbcm", "property": "self-trapping of a carrier as a small polaron", "of": {"carrier": "hole"}, "method": {"name": "r²SCAN supercell at one k-point, searched from several distortions in PBEsol, with the carrier's self-interaction avoided by taking its energy from an orbital of the distorted, neutral cell and its forces from a run with a twentieth of it", "program": "VASP 6.6.1, with our DFT code for the permittivities", "known_error": "In 34 cases in oxides and halides, of which only three were free holes, it agreed with measurement on whether a carrier traps itself."}, "notes": ["A starting distortion around a single atom was calculated for O, U and Pb.", "Only a few of the crystal's bonds and sites were distorted, so a trap elsewhere isn't ruled out.", "The values leave out spin–orbit coupling.", "The remaining notes are on the crystal's structure and ground state.", "Where empty 5f levels set the gap, that in r²SCAN can be far narrower than a hybrid functional's, and we haven't tested it against measurement.", "With spin–orbit coupling a gap in r²SCAN is usually too narrow, so it needn't be nearer the real one than the gap without."], "values": {"trapping_energy_eV": 0.0}, "structure": {"cell": {"a": 5.586, "b": 7.98, "c": 8.248}, "sites": [["Pb", "4d", 0.4947, 0.2049, 0.25], ["U", "4a", 0, 0, 0], ["O", "4c", 0.8425, 0.25, 0], ["O", "4d", 0.1357, 0.0395, 0.25], ["O", "8e", 0.2963, 0.0863, 0.5782]], "relaxed_in": "r²SCAN", "starting_structure": "a calculated one from the Materials Project"}, "ground_state": {"method": "r²SCAN", "program": "our DFT code", "energy_above_hull_meV_per_atom": 0, "magnetic_order": "none"}, "notes_on_the_results": {"notes": ["The supercell has 48 atoms, and its images lie 9.7 Å apart. In that cell, at one mean-value k-point, away from Γ, VASP relaxed seven starting distortions with PBEsol, and then with r²SCAN the lowest that stayed localised and the likeliest that didn't. In r²SCAN, at that k-point, the undistorted cell's highest filled orbital is 59% on O, 28% on U and 13% on Pb, counting only what lies within spheres about the atoms.", "No self-trapped hole was found. PBEsol kept the hole on a pair of O that were 2.82 Å apart, but in r²SCAN it spread too far to count as localised. So the trapping energy is given as 0. A large polaron, wider than the cell, isn't ruled out."]}, "run_times": {"this_property": ["Our DFT code, r²SCAN single point (24 atoms, 24 k-points): 27 s on 4 vCPUs (AMD EPYC).", "Our DFT code, r²SCAN DFPT Γ-point phonons, permittivity and Born charges with their ground state (24 atoms, 48 k-points, 192-point k-mesh for the field's response in a reduced basis): 17 min on 16 vCPUs (AMD EPYC).", "pydefect, finite-size charge corrections, 5 runs: 3 to 5 s each on 4 vCPUs, summing to 18 s."]}}